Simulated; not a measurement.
{"material": "KTaO₃/CaHfO₃ on KTa₀.₅Sb₀.₅O₃(001)", "family": "junctions of perovskite oxides", "design": {"substrate": "KTa0.5Sb0.5O3", "face": "001", "first": "KTaO3", "second": "CaHfO3"}, "junction": "KTaO₃/CaHfO₃ on KTa₀.₅Sb₀.₅O₃(001)", "structure": "perovskite", "substrate": "KTa₀.₅Sb₀.₅O₃", "face": "(001)", "method": {"program": "dft", "version": "0.2.0 for most permittivities and relaxations of superlattices", "settings": "PAW at 520 eV. Each layer is relaxed in r²SCAN as a strained bulk crystal. Its band edges are those of a dielectric-dependent hybrid, which is PBE0 with its share of exact exchange set once to the inverse of the layer's electronic permittivity in r²SCAN. r²SCAN adds the shifts from a finer k-mesh and from spin–orbit coupling. The potentials at the atoms of an r²SCAN superlattice line up the two layers, whose middles are held while the interfaces relax, and the barriers are the mean of its two interfaces'."}, "check_against_measurements": {"summary": "The barrier for holes was compared with five measured junctions (Schafranek et al., 2011; Treske et al., 2015; Baniecki et al., 2017; Kim et al., 2019; Hoffmann et al., 2026), which are too few for a verdict. Two of the five are photoemission values that their authors think 0.3 and 0.4 eV too small, and two more junctions were left out since laboratories disagree. Its mean error was 0.58 eV in a value, more than the measured values' mean size of 0.34 eV, and 0.43 eV in a change between two junctions, which beats predicting no change (0.73 eV) only through one of the five. Two barriers calculated as 1.1 eV were measured as 0.16 and 0.30 eV, and one calculated as −0.54 eV as 0.15 eV. HSE06, which hadn't been chosen beforehand, did better on the same five, with 0.37 eV in a value and 0.16 eV in a change. The barrier for electrons did worse than predicting no change, with a mean error of 1.2 eV on six junctions, whose values were derived from valence offsets and gaps, or from tunnelling fits that their authors call underestimates (Kim et al., 2017 and 2019; Cho et al., 2021). Alloys and the gaps are unchecked.", "properties": {"barrier for holes": {"bar": "missed, with too few cases, an error in a change of 0.43 eV, against a bar of 0.35 and 0.73 for predicting no change, and an error in a value of 0.58 eV, against a bar of 0.17", "least_change_taken_as_resolved": "0.75 eV"}}, "failed": {"barrier for electrons": "an error in a change of 0.83 eV, against a bar of 0.13 and 0.27 for predicting no change"}}, "warnings": "An alloy is one small ordered cell, the interfaces are undoped, and the atoms don't vibrate. Whether a layer could be grown, or would relax its strain, separate or take another structure, is untested. Each bulk layer keeps a centre of inversion, so a ferroelectric is calculated unpolarised. The superlattice's free planes can polarise. In five junctions with a titanate, barring their moves in the plane changed the r²SCAN line-up by up to 0.05 eV. Relaxed in the DFT code's r²SCAN, eleven alloys' lattice constants lay from 0.1% below to 0.8% above the interpolated ones, so an alloy's strains can be out by that much. Two B cations in equal amounts are in rock-salt order, whose gap may be far from a random alloy's. The layers share an AO plane at one interface and a BO₂ plane at the other, and the barriers are the mean of the two. Those planes leave no charge even where the cations' valences differ, so any electron gas is left out.", "definitions": "The barrier for electrons is the second layer's conduction edge less the first's, and that for holes is the first's valence edge less the second's. Of the four methods, the last is the result, and the only one that the check against measurements speaks of. The substrate only sets the lattice in the plane. Strain is positive under tension, against a lattice that in an alloy is interpolated linearly between calculated ones.", "barriers_from_the_first_layer_into_the_second_eV": {"r²SCAN": {"electrons": 2.341, "holes": -0.029}, "HSE06": {"electrons": 2.471, "holes": 0.011}, "dielectric-dependent hybrid": {"electrons": 2.594, "holes": 0.249}, "that hybrid with spin–orbit coupling": {"electrons": 2.714, "holes": 0.216}}, "calculated_alignment": "straddling (type I)", "layers": [{"material": "KTaO₃", "is_an_ordered_model_of_an_alloy": false, "strains_along_the_cell_vectors_in_the_plane_percent": [-0.32, -0.32], "principal_strains_in_the_plane_percent": [-0.32, -0.32], "strain_along_the_growth_percent": 0.12, "mean_bonds_A": {"Ta–O": 1.992}, "mean_B_O_B_angles_degrees": {"in the plane": 180.0, "across the plane": 180.0}, "electronic_permittivity_r2scan": 4.9, "share_of_exact_exchange": 0.204, "orbitals_of_the_edges_r2scan": {"valence": {"O 2p": 1.0}, "conduction": {"Ta 5d": 1.0}}, "gap_eV": {"r²SCAN": 2.635, "HSE06": 3.589, "dielectric-dependent hybrid": 3.931, "that hybrid with spin–orbit coupling": 3.784}, "structure_before_relaxing_A": {"symbols": ["O", "O", "O", "O", "O", "O", "O", "O", "O", "O", "O", "O", "Ta", "Ta", "Ta", "Ta", "K", "K", "K", "K"], "cell": [[5.625, 0.0, 0.0], [0.0, 5.625, 0.0], [0.0, 0.0, 7.995312]], "positions": [[1.265625, 1.546875, -0.199893], [4.078125, 1.265625, 0.199893], [1.546875, 4.359375, -0.199893], [4.359375, 4.078125, 0.199893], [0.281236, 0.0, 1.998828], [2.531264, 2.8125, 1.998828], [1.265625, 1.546875, 4.197549], [4.078125, 1.265625, 3.797763], [1.546875, 4.359375, 4.197549], [4.359375, 4.078125, 3.797763], [-0.281236, 0.0, 5.996484], [3.093736, 2.8125, 5.996484], [0.0, 0.0, 0.0], [2.8125, 2.8125, 0.0], [0.0, 0.0, 3.997656], [2.8125, 2.8125, 3.997656], [2.8125, 0.0, 1.998828], [0.0, 2.8125, 1.998828], [2.8125, 0.0, 5.996484], [0.0, 2.8125, 5.996484]]}, "structure_after_relaxing_A": {"symbols": ["O", "O", "O", "O", "O", "O", "O", "O", "O", "O", "O", "O", "Ta", "Ta", "Ta", "Ta", "K", "K", "K", "K"], "cell": [[5.625, 0.0, 0.0], [0.0, 5.625, 0.0], [0.0, 0.0, 7.989914]], "positions": [[1.406226, 1.406274, 7.989871], [4.218726, 1.406226, 4.3e-05], [1.406274, 4.218774, 7.989871], [4.218774, 4.218726, 4.3e-05], [6.7e-05, 5e-06, 1.997478], [2.812433, 2.812505, 1.997478], [1.406226, 1.406274, 3.995], [4.218726, 1.406226, 3.994914], [1.406274, 4.218774, 3.995], [4.218774, 4.218726, 3.994914], [5.624933, -5e-06, 5.992435], [2.812567, 2.812495, 5.992435], [-0.0, -0.0, 0.0], [2.8125, 2.8125, 0.0], [-0.0, -0.0, 3.994957], [2.8125, 2.8125, 3.994957], [2.812494, 2e-06, 1.997478], [6e-06, 2.812502, 1.997478], [2.812506, -2e-06, 5.992435], [-6e-06, 2.812498, 5.992435]]}}, {"material": "CaHfO₃", "is_an_ordered_model_of_an_alloy": false, "strains_along_the_cell_vectors_in_the_plane_percent": [-0.28, -0.28], "principal_strains_in_the_plane_percent": [-0.28, -0.28], "strain_along_the_growth_percent": 0.12, "mean_bonds_A": {"Hf–O": 2.079}, "mean_B_O_B_angles_degrees": {"in the plane": 146.9, "across the plane": 145.9}, "electronic_permittivity_r2scan": 4.09, "share_of_exact_exchange": 0.245, "orbitals_of_the_edges_r2scan": {"valence": {"O 2p": 0.982, "Hf 5p": 0.007, "Hf 4f": 0.009}, "conduction": {"O 2p": 0.034, "Hf 5d": 0.965}}, "gap_eV": {"r²SCAN": 4.946, "HSE06": 6.071, "dielectric-dependent hybrid": 6.775, "that hybrid with spin–orbit coupling": 6.714}, "structure_before_relaxing_A": {"symbols": ["O", "O", "O", "O", "O", "O", "O", "O", "O", "O", "O", "O", "Hf", "Hf", "Hf", "Hf", "Ca", "Ca", "Ca", "Ca"], "cell": [[5.625, 0.0, 0.0], [0.0, 5.625, 0.0], [0.0, 0.0, 7.990606]], "positions": [[1.265625, 1.546875, -0.19978], [4.078125, 1.265625, 0.19978], [1.546875, 4.359375, -0.19978], [4.359375, 4.078125, 0.19978], [0.28123, 0.0, 1.997652], [2.53127, 2.8125, 1.997652], [1.265625, 1.546875, 4.195083], [4.078125, 1.265625, 3.795524], [1.546875, 4.359375, 4.195083], [4.359375, 4.078125, 3.795524], [-0.28123, 0.0, 5.992955], [3.09373, 2.8125, 5.992955], [0.0, 0.0, 0.0], [2.8125, 2.8125, 0.0], [0.0, 0.0, 3.995303], [2.8125, 2.8125, 3.995303], [2.8125, 0.0, 1.997652], [0.0, 2.8125, 1.997652], [2.8125, 0.0, 5.992955], [0.0, 2.8125, 5.992955]]}, "structure_after_relaxing_A": {"symbols": ["O", "O", "O", "O", "O", "O", "O", "O", "O", "O", "O", "O", "Hf", "Hf", "Hf", "Hf", "Ca", "Ca", "Ca", "Ca"], "cell": [[5.625, 0.0, 0.0], [0.0, 5.625, 0.0], [0.0, 0.0, 7.986876]], "positions": [[1.12098, 1.689546, 7.552895], [3.93348, 1.122954, 0.433982], [1.69152, 4.502046, 7.552895], [4.50402, 3.935454, 0.433982], [0.575526, 0.207806, 1.996719], [2.236974, 3.020306, 1.996719], [1.12098, 1.689546, 4.42742], [3.93348, 1.122954, 3.559456], [1.69152, 4.502046, 4.42742], [4.50402, 3.935454, 3.559456], [5.049474, -0.207806, 5.990157], [3.388026, 2.604694, 5.990157], [0.0, -0.0, 0.0], [2.8125, 2.8125, 0.0], [0.0, -0.0, 3.993438], [2.8125, 2.8125, 3.993438], [2.869975, -0.253907, 1.996719], [-0.057475, 2.558593, 1.996719], [2.755025, 0.253907, 5.990157], [0.057475, 3.066407, 5.990157]]}}], "superlattice": {"thicknesses_A": {"CaHfO₃": 22.0, "KTaO₃": 26.0}, "atoms_held": [1, 3, 6, 8, 11, 14, 17, 20, 23, 26, 29, 31, 34, 36, 39, 42, 45, 48, 51, 53, 56, 59, 63, 66, 70, 73, 76, 79, 82, 85, 89, 92, 95, 98, 102, 105, 108, 111, 115, 118], "structure_before_relaxing_A": {"symbols": ["O", "O", "O", "O", "O", "O", "O", "O", "O", "O", "O", "O", "O", "O", "O", "O", "O", "O", "O", "O", "O", "O", "O", "O", "O", "O", "O", "O", "O", "O", "O", "O", "O", "Hf", "Hf", "Hf", "Hf", "Hf", "Hf", "Hf", "Hf", "Hf", "Hf", "Hf", "Ca", "Ca", "Ca", "Ca", "Ca", "Ca", "Ca", "Ca", "Ca", "Ca", "Ca", "O", "O", "O", "O", "O", "O", "O", "O", "O", "O", "O", "O", "O", "O", "O", "O", "O", "O", "O", "O", "O", "O", "O", "O", "O", "O", "O", "O", "O", "O", "O", "O", "O", "O", "O", "O", "O", "O", "O", "Ta", "Ta", "Ta", "Ta", "Ta", "Ta", "Ta", "Ta", "Ta", "Ta", "Ta", "Ta", "Ta", "K", "K", "K", "K", "K", "K", "K", "K", "K", "K", "K", "K", "K"], "cell": [[5.625, 0.0, 0.0], [0.0, 5.625, 0.0], [0.0, 0.0, 47.93113]], "positions": [[1.12098, 1.689546, 47.497148], [1.12098, 1.689546, 7.552895], [1.12098, 1.689546, 15.539771], [3.93348, 1.122954, 8.420858], [3.93348, 1.122954, 16.407734], [1.69152, 4.502046, 47.497148], [1.69152, 4.502046, 7.552895], [1.69152, 4.502046, 15.539771], [4.50402, 3.935454, 8.420858], [4.50402, 3.935454, 16.407734], [0.575526, 0.207806, 1.996719], [0.575526, 0.207806, 9.983595], [0.575526, 0.207806, 17.970471], [2.236974, 3.020306, 1.996719], [2.236974, 3.020306, 9.983595], [2.236974, 3.020306, 17.970471], [1.12098, 1.689546, 4.42742], [1.12098, 1.689546, 12.414296], [1.12098, 1.689546, 20.401172], [3.93348, 1.122954, 3.559456], [3.93348, 1.122954, 11.546332], [3.93348, 1.122954, 19.533208], [1.69152, 4.502046, 4.42742], [1.69152, 4.502046, 12.414296], [1.69152, 4.502046, 20.401172], [4.50402, 3.935454, 3.559456], [4.50402, 3.935454, 11.546332], [4.50402, 3.935454, 19.533208], [5.049474, 5.417194, 5.990157], [5.049474, 5.417194, 13.977033], [3.388026, 2.604694, 5.990157], [3.388026, 2.604694, 13.977033], [3.388026, 2.604694, 21.963909], [-0.0, -0.0, -0.0], [-0.0, -0.0, 7.986876], [-0.0, -0.0, 15.973752], [2.8125, 2.8125, 7.986876], [2.8125, 2.8125, 15.973752], [-0.0, -0.0, 3.993438], [-0.0, -0.0, 11.980314], [-0.0, -0.0, 19.96719], [2.8125, 2.8125, 3.993438], [2.8125, 2.8125, 11.980314], [2.8125, 2.8125, 19.96719], [2.869975, 5.371093, 1.996719], [2.869975, 5.371093, 9.983595], [2.869975, 5.371093, 17.970471], [5.567525, 2.558593, 1.996719], [5.567525, 2.558593, 9.983595], [5.567525, 2.558593, 17.970471], [2.755025, 0.253907, 5.990157], [2.755025, 0.253907, 13.977033], [0.057475, 3.066407, 5.990157], [0.057475, 3.066407, 13.977033], [0.057475, 3.066407, 21.963909], [1.406226, 1.406274, 23.961345], [1.406226, 1.406274, 31.951259], [1.406226, 1.406274, 39.941173], [4.218726, 1.406226, 23.961431], [4.218726, 1.406226, 31.951345], [4.218726, 1.406226, 39.941259], [4.218726, 1.406226, 4.3e-05], [1.406274, 4.218774, 23.961345], [1.406274, 4.218774, 31.951259], [1.406274, 4.218774, 39.941173], [4.218774, 4.218726, 23.961431], [4.218774, 4.218726, 31.951345], [4.218774, 4.218726, 39.941259], [4.218774, 4.218726, 4.3e-05], [6.7e-05, 5e-06, 25.958866], [6.7e-05, 5e-06, 33.94878], [6.7e-05, 5e-06, 41.938694], [2.812433, 2.812505, 25.958866], [2.812433, 2.812505, 33.94878], [2.812433, 2.812505, 41.938694], [1.406226, 1.406274, 27.956388], [1.406226, 1.406274, 35.946302], [1.406226, 1.406274, 43.936216], [4.218726, 1.406226, 27.956302], [4.218726, 1.406226, 35.946216], [4.218726, 1.406226, 43.93613], [1.406274, 4.218774, 27.956388], [1.406274, 4.218774, 35.946302], [1.406274, 4.218774, 43.936216], [4.218774, 4.218726, 27.956302], [4.218774, 4.218726, 35.946216], [4.218774, 4.218726, 43.93613], [5.624933, 5.624995, 21.963909], [5.624933, 5.624995, 29.953823], [5.624933, 5.624995, 37.943737], [5.624933, 5.624995, 45.933651], [2.812567, 2.812495, 29.953823], [2.812567, 2.812495, 37.943737], [2.812567, 2.812495, 45.933651], [-0.0, -0.0, 23.961388], [-0.0, -0.0, 31.951302], [-0.0, -0.0, 39.941216], [2.8125, 2.8125, 23.961388], [2.8125, 2.8125, 31.951302], [2.8125, 2.8125, 39.941216], [2.8125, 2.8125, 0.0], [-0.0, -0.0, 27.956345], [-0.0, -0.0, 35.946259], [-0.0, -0.0, 43.936173], [2.8125, 2.8125, 27.956345], [2.8125, 2.8125, 35.946259], [2.8125, 2.8125, 43.936173], [2.812494, 2e-06, 25.958866], [2.812494, 2e-06, 33.94878], [2.812494, 2e-06, 41.938694], [6e-06, 2.812502, 25.958866], [6e-06, 2.812502, 33.94878], [6e-06, 2.812502, 41.938694], [2.812506, 5.624998, 21.963909], [2.812506, 5.624998, 29.953823], [2.812506, 5.624998, 37.943737], [2.812506, 5.624998, 45.933651], [5.624994, 2.812498, 29.953823], [5.624994, 2.812498, 37.943737], [5.624994, 2.812498, 45.933651]]}, "structure_after_relaxing_A": {"symbols": ["O", "O", "O", "O", "O", "O", "O", "O", "O", "O", "O", "O", "O", "O", "O", "O", "O", "O", "O", "O", "O", "O", "O", "O", "O", "O", "O", "O", "O", "O", "O", "O", "O", "Hf", "Hf", "Hf", "Hf", "Hf", "Hf", "Hf", "Hf", "Hf", "Hf", "Hf", "Ca", "Ca", "Ca", "Ca", "Ca", "Ca", "Ca", "Ca", "Ca", "Ca", "Ca", "O", "O", "O", "O", "O", "O", "O", "O", "O", "O", "O", "O", "O", "O", "O", "O", "O", "O", "O", "O", "O", "O", "O", "O", "O", "O", "O", "O", "O", "O", "O", "O", "O", "O", "O", "O", "O", "O", "O", "Ta", "Ta", "Ta", "Ta", "Ta", "Ta", "Ta", "Ta", "Ta", "Ta", "Ta", "Ta", "Ta", "K", "K", "K", "K", "K", "K", "K", "K", "K", "K", "K", "K", "K"], "cell": [[5.625, 0.0, 0.0], [0.0, 5.625, 0.0], [0.0, 0.0, 47.93113]], "positions": [[1.207964, 1.685229, 47.84507], [1.12098, 1.689546, 7.552895], [1.118668, 1.683216, 15.51077], [3.93348, 1.122954, 8.420858], [3.902565, 1.105956, 16.381952], [1.672935, 4.442497, 47.8545], [1.69152, 4.502046, 7.552895], [1.675775, 4.499189, 15.548045], [4.50402, 3.935454, 8.420858], [4.495045, 3.938701, 16.435467], [0.486931, 0.183627, 2.025209], [0.575526, 0.207806, 9.983595], [0.539299, 0.259862, 17.955473], [2.341564, 2.961422, 1.992386], [2.236974, 3.020306, 9.983595], [2.246785, 2.970047, 17.949689], [1.118873, 1.679485, 4.419805], [1.12098, 1.689546, 12.414296], [0.983205, 1.805454, 20.354628], [3.888738, 1.070793, 3.588442], [3.93348, 1.122954, 11.546332], [3.922977, 1.165016, 19.528708], [1.692837, 4.488971, 4.403108], [1.69152, 4.502046, 12.414296], [1.652282, 4.512369, 20.11718], [4.542003, 3.88374, 3.588933], [4.50402, 3.935454, 11.546332], [4.459396, 3.965941, 19.692822], [5.040226, 5.406036, 6.000455], [5.049474, 5.417194, 13.977033], [3.394378, 2.595094, 5.995069], [3.388026, 2.604694, 13.977033], [3.153888, 2.818193, 22.038478], [0.01244, -0.023253, 0.021802], [0.0, 0.0, 7.986876], [-0.018914, 0.016184, 15.964208], [2.8125, 2.8125, 7.986876], [2.806792, 2.81036, 15.963138], [-0.023558, -0.004436, 4.01349], [0.0, 0.0, 11.980314], [0.013818, 0.028436, 19.925943], [2.833404, 2.804064, 4.013522], [2.8125, 2.8125, 11.980314], [2.731096, 2.792748, 19.937703], [2.810006, 5.399646, 1.959682], [2.869975, 5.371093, 9.983595], [2.828428, 5.37075, 17.986125], [5.596425, 2.583079, 1.959486], [5.567525, 2.558593, 9.983595], [5.538092, 2.603274, 18.038544], [2.74758, 0.2485, 5.981569], [2.755025, 0.253907, 13.977033], [0.062, 3.062573, 5.985768], [0.057475, 3.066407, 13.977033], [-0.069208, 3.058277, 21.952988], [1.370431, 1.451808, 23.832068], [1.406226, 1.406274, 31.951259], [1.407716, 1.414379, 39.930792], [4.222539, 1.396801, 24.048828], [4.218726, 1.406226, 31.951345], [4.217598, 1.414227, 39.942984], [3.99669, 1.286837, 0.37124], [1.396675, 4.187007, 23.853639], [1.406274, 4.218774, 31.951259], [1.408258, 4.223964, 39.930564], [4.249832, 4.195129, 24.089212], [4.218774, 4.218726, 31.951345], [4.21745, 4.223758, 39.942722], [4.363686, 4.024072, 0.383803], [0.085094, 0.00067, 25.973316], [6.7e-05, 5e-06, 33.94878], [0.02065, 0.010976, 41.922831], [2.766641, 2.797028, 25.969744], [2.812433, 2.812505, 33.94878], [2.791875, 2.824503, 41.937611], [1.416579, 1.406623, 27.988667], [1.406226, 1.406274, 35.946302], [1.412017, 1.428359, 43.96047], [4.229878, 1.406168, 27.945139], [4.218726, 1.406226, 35.946216], [4.221186, 1.432518, 43.886454], [1.418179, 4.2187, 27.983234], [1.406274, 4.218774, 35.946302], [1.411864, 4.233932, 43.960602], [4.227945, 4.219995, 27.940765], [4.218774, 4.218726, 35.946216], [4.21367, 4.237395, 43.886355], [5.440716, 5.478482, 22.051391], [5.621648, 5.622371, 29.957409], [5.624933, 5.624995, 37.943737], [5.521069, 5.636308, 45.885443], [2.828476, 2.812241, 29.957011], [2.812567, 2.812495, 37.943737], [2.930902, 2.821665, 45.958305], [-0.011961, 0.072712, 23.969131], [0.0, 0.0, 31.951302], [0.001766, 0.00639, 39.945559], [2.832284, 2.877256, 23.964976], [2.8125, 2.8125, 31.951302], [2.811483, 2.818936, 39.932291], [2.755368, 2.804529, 0.007727], [0.013609, -0.001014, 27.965452], [0.0, 0.0, 35.946259], [-0.003749, 0.027191, 43.941746], [2.817746, 2.810245, 27.96451], [2.8125, 2.8125, 35.946259], [2.823221, 2.839421, 43.915639], [2.822311, 0.012642, 25.987435], [2.812494, 2e-06, 33.94878], [2.811977, 0.015022, 41.926354], [0.012204, 2.828692, 25.993215], [6e-06, 2.812502, 33.94878], [0.003667, 2.827383, 41.926039], [2.806492, 5.710952, 21.992291], [2.819179, 5.624134, 29.962016], [2.812506, 5.624998, 37.943737], [2.809139, 5.670316, 45.878629], [5.628567, 2.812126, 29.961641], [5.624994, 2.812498, 37.943737], [5.622833, 2.855758, 45.876688]]}}, "run_times": ["r²SCAN relaxation of a strained layer in the DFT code, 4 runs (20 atoms): 55 to 59 s each on 16 vCPUs (AMD EPYC, Intel Xeon).", "r²SCAN bands and permittivity of a strained layer in the DFT code (20 atoms): 550 s on 16 vCPUs (Intel Xeon).", "r²SCAN, HSE06, dielectric-dependent hybrid and spin–orbit levels of a strained layer in the DFT code, 2 runs (20 atoms): 162 to 208 s each on 16 vCPUs (AMD EPYC, Intel Xeon).", "r²SCAN bands and permittivity of a strained layer in the DFT code (20 atoms): 121 s on 16 vCPUs (AMD EPYC).", "r²SCAN relaxation of the superlattice (120 atoms): 418 s on 16 vCPUs (Intel Xeon)."]}